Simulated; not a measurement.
{"formula": "V4InAlN2", "space_group": "P-6m2", "property": "electric field gradients and quadrupole couplings", "method": {"name": "r²SCAN", "program": "dft", "known_error": "In our tests on 74 crystals, none a known magnet or with a U, 83 quadrupole couplings lay typically 10% from the measured ones, but small ones can be far off, and in four salts with nearly degenerate d orbitals Fe's Mössbauer splittings were mostly 1.6 to 3 times too large."}, "notes": ["The gradients are for atoms at rest. Vzz is the tensor's principal value of largest size. A coupling is the size of eQVzz/h, for the isotope's tabulated quadrupole moment Q (Stone, IAEA, INDC(NDS)-0833, 2021). A site's number counts its element's sites in the structure's order.", "Spin–orbit coupling is left out, which can move the gradients at and beside In. In our tests it moved some heavy elements' by next to nothing, and Bi's in Bi₂Se₃ by over half.", "The gradients are those of the magnetic state, whose order, uneven filling of the orbitals or slight distortion can give a site a gradient or an asymmetry that the structure's symmetry forbids. Where it makes a site's atoms differ, the largest is given. An NQR line leaves out the hyperfine field of that order, which would split it.", "The remaining notes are on the crystal's structure and ground state.", "r²SCAN can give a metal moments that are too large, or that the real one lacks, and can choose the wrong order."], "caution": "Some of these results are doubtful; see the notes after them.", "values": {"sites": {"V1": {"Vzz_1e21_V_per_m2": -1.35, "asymmetry": 0.17, "isotope": "51V", "quadrupole_coupling_size_MHz": 1.7, "highest_NQR_line_MHz": 0.364}, "V2": {"Vzz_1e21_V_per_m2": -0.33, "asymmetry": 0.86, "isotope": "51V", "quadrupole_coupling_size_MHz": 0.418, "highest_NQR_line_MHz": 0.083}, "In": {"Vzz_1e21_V_per_m2": -19.4, "asymmetry": 0.12, "isotope": "115In", "quadrupole_coupling_size_MHz": 361, "highest_NQR_line_MHz": 60.1}, "Al": {"Vzz_1e21_V_per_m2": -3.89, "asymmetry": 0.1, "Vzz_axis": "along c", "isotope": "27Al", "quadrupole_coupling_size_MHz": 13.8, "highest_NQR_line_MHz": 4.13}, "N": {"Vzz_1e21_V_per_m2": 0.27, "asymmetry": 0.47, "isotope": "14N", "quadrupole_coupling_size_MHz": 0.135, "highest_NQR_line_MHz": 0.117}}}, "structure": {"cell": {"a": 2.923, "c": 13.467}, "sites": [["V", "2g", 0, 0, 0.3397], ["V", "2h", "1/3", "2/3", 0.1753], ["In", "1a", 0, 0, 0], ["Al", "1d", "1/3", "2/3", 0.5], ["N", "2i", "2/3", "1/3", 0.257]], "relaxed_in": "r²SCAN", "starting_structure": "a calculated one from the Open Quantum Materials Database"}, "ground_state": {"method": "r²SCAN", "program": "dft", "energy_above_hull_meV_per_atom": 95, "magnetic_order": "antiferromagnetic"}, "notes_on_the_results": {"notes": ["By Löwdin's projections, Al's p orbital along the axis of Vzz holds 1.03 electrons, and the two across it 0.70 each on average. These counts move charge from anions to cations, so they compare only between sites with like neighbours, and to about 0.03 electron. In our tests such counts followed large changes of a gradient, but not always those of about 10%.", "At V1, V2, In and N, a coarser mesh of k-points may change the gradient by up to a quarter, or by 0.04 × 10²¹ V/m² where it is small.", "Where the asymmetry is near 1, Vzz's sign and axis say little.", "The remaining notes are on the crystal's structure and ground state.", "In its magnetic order, a distortion strains the crystal by up to 0.3% and shifts atoms by up to 0.03 Å, which is averaged out in the structure that is given."]}, "run_times": {"this_property": ["r²SCAN single point with electric field gradients, 2 runs (16 atoms, spin-polarised): 38 s (432 k-points) and 2.8 min (968 k-points) on 16 vCPUs.", "r²SCAN single point (16 atoms, 600 k-points, spin-polarised): 52 s on 16 vCPUs (AMD EPYC).", "Together these used 68 vCPU-minutes."]}}